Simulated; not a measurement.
{"property": "XPS core-level shifts at a defect", "host": "silicon", "formula": "Si", "space_group": "Fd-3m", "defect": "Sn on a site of Si next to an interstitial Si", "symbol": "Sn_Si–Si_i(+2)", "charge": 2, "series": ["Core-level shifts of Sn in silicon", "Core-level shifts of the host's atoms around a guest on a site of Si next to an interstitial Si in silicon"], "method": "Every value is calculated by DFT, and not measured, in the plane-wave PAW program VASP 6.6.1. The cell has 216 sites, on a lattice from r²SCAN in our DFT code, with one mean-value k-point, a cutoff of 320 eV and the PAW files Si_GW and Sn_d. The start is the lowest state of this charge in an earlier search of many sites, shapes and spins, in r²SCAN and HSE06. Its relaxation is in the meta-GGA r²SCAN, as a closed shell. That state's bonds, charges and core levels are used to choose at most three atoms, within 5.5 Å of the defect. On that structure, r²SCAN, the screened hybrid HSE06 and the GGA PBEsol give each one's binding energy as the difference of two total energies (ΔSCF), without and with a whole core hole. Its electron leaves the cell, the valence electrons relax, and the atoms and the other core electrons are held. The hole has no spin, and there is no spin–orbit coupling. Such an energy holds a constant of the PAW file, so only its shift is given, from a reference in the same supercell. Our own code aligns each cell with the perfect one by its far atoms' core levels, and takes out the potential of a charged defect's images, as Kumagai and Oba's point charges (Phys. Rev. B 89, 195205) in the crystal's calculated static permittivity. The warm-ups start from neutral atoms' density, which in a charged cell draws a harmless warning from VASP's mixer (BRMIX).", "definitions": "A positive shift is to a higher binding energy. It's that between two peaks of one sample, with one Fermi level, in the limit of few defects. A defect that moves the Fermi level also moves all the peaks together, which isn't counted. A charged defect's own potential is counted, with no screening by free carriers or by a nearby defect of the other sign. The initial-state part is from the Kohn–Sham core level in the ground state, and the screening part is the rest, which is negative where the electrons screen the hole better than at the reference. The final state is the one that an SCF with a closed shell reached, and there are no satellites, widths or intensities. Few atoms lie beside a dilute defect, so a shift doesn't show that its peak could be seen. A small v is a vacancy.", "lab_check": "This method missed its lab check, whose mark was a mean miss of 25%. On 36 shifts of a host's atom with one or two known bonds changed, r²SCAN's mean miss was 0.63 eV, or 56% of the measured shifts' mean size (59% in HSE06 and 52% in PBEsol). Of the 34 that were measured at 0.3 eV or more, it gave 33 the right sign and 1 almost no shift, but it gave the smaller shift of Si–H in silicon the wrong sign. All are lines of O, C, Si, Ge or As, so no metal's line was checked, and none was measured at a lone defect in a bulk crystal. They are of the same bond at a surface, at an interface or in a film, where its strain, screening and charge differ. Our shift was too large in 13 of the 14 where our defect was charged (mostly O–H), and too small in 15 of the 22 where it was neutral. On 6 shifts between two forms of a guest, mostly in heavily doped or implanted samples, r²SCAN's mean miss was 2.55 eV (89%), with every sign right. Most of that miss is from two shifts in SiO₂ between forms of opposite charge, which it made about 2.5 times too large.", "known_error": "In our tests in r²SCAN, a cell about twice as large moved 35 shifts at 16 charged defects by a mean 0.02 eV (1.5% of their mean size) and at most 0.08, and 12 shifts at 6 neutral ones by a mean 0.04 eV (6%) and at most 0.15, at a deep defect in silicon. A cutoff of 600 eV with harder PAW files for the light elements moved 20 shifts by a mean 0.01 eV (0.7%). Like atoms' core levels in the perfect cells differ by up to 0.04 eV, and mostly by under 0.01, so a shift of under 0.1 eV means little. Searching 61 defects again, with three times the random moves, found a lower state at 7 of their 183 stable charges (4%).", "notes": ["With one k-point, atoms that should be alike beside a deep defect in silicon can differ in their places and shifts, and the most shifted of them is the one given. ", "In our tests on a few gas molecules, the frozen core of this PAW file for Si made Si 2p shifts about 10% larger than all-electron ΔSCF's in PySCF with bonds to F or Cl, and about 20% with bonds to O."], "lines": [{"line": "Sn 3d", "atom": "Sn2", "which": "the defect's own Sn", "neighbours_in_r²SCAN": "5 Si at 2.52 to 2.84 Å", "against": "the line of Sn_Si(0) in the same crystal", "shift_eV": {"r²SCAN": 0.87, "HSE06": 0.91, "PBEsol": 0.82}, "agreement_between_methods": "The three methods agree on the sign. They span 0.09 eV, or 10% of their mean size.", "parts_in_r²SCAN_eV": {"initial_state": 0.95, "screening": -0.08}, "alignment_and_images_included_in_r²SCAN_eV": 0.47, "reference_sites_in_r²SCAN": [{"neighbours": "4 Si at 2.53 Å"}]}, {"line": "Si 2p", "atom": "Si1", "which": "part of the defect itself, on no site of Si's own or sharing one", "neighbours_in_r²SCAN": "9 Si at 2.47 to 2.83 Å and 1 Sn at 2.84 Å", "against": "the line of Si in the perfect crystal", "shift_eV": {"r²SCAN": 1.87, "HSE06": 2.08, "PBEsol": 1.7}, "agreement_between_methods": "The three methods agree on the sign. They span 0.38 eV, or 20% of their mean size.", "parts_in_r²SCAN_eV": {"initial_state": 1.95, "screening": -0.08}, "alignment_and_images_included_in_r²SCAN_eV": 0.5, "reference_sites_in_r²SCAN": [{"neighbours": "4 Si at 2.36 Å"}]}], "structure_in_r²SCAN": {"shape": "One Si lies between the sites, with 9 Si at 2.47 to 2.83 Å and 1 Sn at 2.84 Å. One Sn lies on a 4-fold site of Si, with 5 Si at 2.52 to 2.84 Å. Those two atoms are 2.84 Å apart.", "largest_force_eV_per_Å": 0.03, "triplet_above_the_closed_shell_at_this_structure_and_k_point_eV": 0.99, "nearest_and_most_shifted_atoms": {"columns": "atom, x, y and z (Å from the defect's middle), and initial-state shift (eV; Si 2p and Sn 3d) from its own site in the perfect crystal, or for one of the defect's own atoms from its reference", "rows": ["Si1 0.001 1.421 0.000 +1.95", "Sn2 -0.001 -1.421 0.001 +0.95", "Si3 1.497 0.148 1.495 +1.05", "Si4 -1.495 0.148 -1.498 +1.05", "Si5 -1.411 2.893 1.409 +1.08", "Si6 1.413 2.896 -1.414 +1.10", "Si7 1.507 -2.770 -1.509 +0.52", "Si8 -1.511 -2.771 1.509 +0.53", "Si9 2.795 1.494 -0.006 +0.95", "Si10 -0.004 1.495 2.794 +0.94", "Si11 0.005 1.494 -2.796 +0.95", "Si12 -2.795 1.494 0.003 +0.94", "Si13 -0.001 4.247 -0.001 +0.89", "Si14 0.000 -4.041 2.765 +0.45", "Si15 -2.767 -4.041 -0.001 +0.45", "Si16 2.766 -4.040 -0.001 +0.44"]}, "references": {"Sn_Si(0)": "One Sn lies on a 4-fold site of Si, with 4 Si at 2.53 Å."}, "primitive_cell_Å": ["0.0000 2.7221 -2.7221", "-2.7221 -2.7221 0.0000", "0.0000 2.7221 2.7221"], "supercell_matrix": [[-3, -6, -3], [-3, 0, 3], [-3, 0, -3]], "nearest_image_Å": 16.3}, "run_times": ["r²SCAN relaxation in VASP, with core levels and a triplet's single point, 2 runs (216 to 217 atoms): 833 to 1,211 s each on 16 vCPUs (AMD EPYC).", "r²SCAN relaxation of the perfect cell in VASP, with core levels and Bader charges (216 atoms): 466 s on 16 vCPUs (AMD EPYC).", "r²SCAN single point in VASP, and its Bader charges in critic2 (216 atoms): 447 s on 16 vCPUs (Intel Xeon).", "r²SCAN single points without a core hole and with each, in VASP, from a semilocal warm-up, 3 runs (216 to 217 atoms): 488 to 909 s each on 16 vCPUs (AMD EPYC, Intel Xeon).", "HSE06 single point without a core hole, in VASP, from a semilocal warm-up, 3 runs (216 to 217 atoms): 1,251 to 1,424 s each on 16 vCPUs (AMD EPYC).", "HSE06 single point with a core hole, in VASP, from a semilocal warm-up, 4 runs (216 to 217 atoms): 870 to 1,473 s each on 16 vCPUs (AMD EPYC).", "PBEsol single points without a core hole and with each, in VASP, from a semilocal warm-up, 3 runs (216 to 217 atoms): 297 to 361 s each on 16 vCPUs (AMD EPYC, Intel Xeon).", "PBEsol single point without a core hole, in VASP, from a semilocal warm-up (216 atoms): 156 s on 16 vCPUs (AMD EPYC)."]}